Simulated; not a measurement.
{"formula": "C22H12F8N6NiO2", "space_group": "P-1", "property": "refractive index and optical absorption", "method": {"name": "r²SCAN+rVV10 by independent particles, moved to HSE06's gap, without excitons, local fields, phonons or spin–orbit coupling", "program": "dft"}, "notes": ["The onsets rest on HSE06's gap, which is too narrow in such crystals, and leave out excitons, which lower a real edge and so take back much of that error, or reverse it. In our two tests, that gap lay 0.3 and 0.4 eV above the measured edge of absorption.", "Coordinates of k are in the reciprocal axes of the conventional cell."], "caution": "Some of these results are doubtful; see the notes after them.", "values": {"refractive_index_at_long_wavelengths": 1.86, "electronic_permittivity": 3.45, "refractive_index_at_589_nm": 1.95, "refractive_index_at_589_nm_by_polarisation": {"at 53° from b": 1.51, "at 11° from c": 2.07, "at 36° from a": 2.2}, "birefringence_at_long_wavelengths": 0.548, "birefringence_at_589_nm": 0.691, "abbe_number": 8.5, "onset_of_direct_absorption_at_1_per_μm_eV": 2.88, "onset_above_band_gap_eV": 0.01, "onset_of_direct_absorption_at_10_per_μm_eV": 2.9, "direct_absorption_at_589_nm_per_μm": 0, "efficiency_of_an_ideal_solar_cell_0.5_μm_thick_by_direct_absorption_percent": 5.3}, "structure": {"cell": {"a": 5.52, "b": 8.794, "c": 11.018, "alpha": 101.29, "beta": 103.35, "gamma": 101.65}, "sites": [["Ni", "1a", 0, 0, 0], ["C", "2i", 0.0085, 0.9641, 0.2552], ["C", "2i", 0.0882, 0.8793, 0.3571], ["C", "2i", 0.1428, 0.2485, 0.6399], ["C", "2i", 0.2331, 0.8651, 0.8055], ["C", "2i", 0.2634, 0.4341, 0.2064], ["C", "2i", 0.3464, 0.3829, 0.099], ["C", "2i", 0.3459, 0.3867, 0.3186], ["C", "2i", 0.3663, 0.7871, 0.9864], ["C", "2i", 0.3974, 0.7581, 0.7784], ["C", "2i", 0.4846, 0.7116, 0.6728], ["C", "2i", 0.4824, 0.7111, 0.8908], ["O", "2i", 0.4034, 0.7707, 0.0963], ["N", "2i", 0.0719, 0.9339, 0.1488], ["N", "2i", 0.1362, 0.9324, 0.7176], ["N", "2i", 0.2129, 0.8785, 0.9294], ["H", "2i", 0.0815, 0.3099, 0.5662], ["H", "2i", 0.1653, 0.967, 0.4508], ["H", "2i", 0.1896, 0.8575, 0.1484], ["H", "2i", 0.2405, 0.8242, 0.3382], ["H", "2i", 0.2251, 0.3358, 0.7333], ["H", "2i", 0.2936, 0.1939, 0.6178], ["F", "2i", 0.0951, 0.5227, 0.2011], ["F", "2i", 0.2489, 0.4207, 0.9906], ["F", "2i", 0.2532, 0.4327, 0.4168], ["F", "2i", 0.4223, 0.7588, 0.5651]], "relaxed_in": "r²SCAN+rVV10", "starting_structure": "a measured one from the Crystallography Open Database"}, "ground_state": {"method": "r²SCAN+rVV10", "program": "dft", "energy_above_hull_meV_per_atom": 315, "magnetic_order": "none"}, "notes_on_the_results": {"notes": ["The shift to HSE06's gap, of 1.26 eV, is probably set by d or f levels. It would then be false for the other transitions, and this spectrum far from the real one.", "Every transition is moved up by 1.26 eV, which makes the least direct gap 2.88 eV, as in HSE06. That is also its band gap, to within 0.02 eV.", "The transition across r²SCAN+rVV10's least direct gap, at the zone-boundary point k = (0.5, 0, −0.5), is weak: its Kane energy 2|p|²/m is 0.21 eV, as a mean over polarisations. The first transition at that point whose mean Kane energy is 1 eV or more lies 1.97 eV higher. But absorption is strong just above that gap, so the transition across the least direct gap doesn't describe the edge.", "Some polarisation reaches 1 per μm at 2.88 eV, and each has done so by 4.32 eV. But they don't all reach it at once until 4.60 eV.", "Up to 10 eV, the mean ε₂, smoothed by 0.1 eV, has 7 peaks, of which the lowest in energy and the most prominent are 1.6 at 3.0 eV, 4.4 at 5.1 eV, 3.6 at 6.3 eV and 2.4 at 7.9 eV.", "Sunlight (AM1.5G) offers 2.6 mA/cm² above the band gap of 2.87 eV, of which a film 500 nm thick on a mirror, with no reflection at its front, absorbs 2.2. With only the radiative loss of a perfect absorber with that gap, a film's efficiency would be 5.3%.", "If this gap lies between the filled and the empty d levels of Ni, HSE06 may overstate it, since in pyrite it sets such levels over 1 eV farther apart than GW does (Zhang and Jiang, 2021, Front. Chem. 9, 747972). The onsets would then be too high, and the index too low.", "The remaining notes are on the crystal's structure and ground state.", "Its volume ends 5% smaller than in the measured structure from which it began. The calculation leaves out thermal and zero-point expansion.", "In our tests on crystals of molecules, so narrow a gap in r²SCAN+rVV10 was typically 40 to 50% narrower than HSE06's."], "on_the_method": {"known_error": "In our test on pyrite, in which so large a shift was set by d levels, this method put the edge of absorption over 1 eV too high."}}, "run_times": {"this_property": ["HSE06 single point with band energies (51 atoms, 24 k-points, bands at 6 k-points): 50 s on 32 vCPUs (Intel Xeon).", "r²SCAN+rVV10 single point with independent-particle optics (51 atoms, 40 k-points, 234 bands, k·p interpolation between the k-points): 87 s on 16 vCPUs (Intel Xeon).", "r²SCAN+rVV10 single point with independent-particle optics (51 atoms, 40 k-points, 1 k-point for the optics, 71 empty bands): 56 s on 16 vCPUs (Intel Xeon).", "Together these used 65 vCPU-minutes."]}}